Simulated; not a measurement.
{"guest": "Nb", "face": "PtSi(011)", "about": "Nb in place of Si, from the face inwards. That bears on whether it gathers at the face of a growing film of PtSi, or is buried in it. The face was cut from the crystal with a = 5.66, b = 3.63, c = 5.97 Å, with Si outermost.", "method": "Plane-wave PAW DFT in VASP 6.6.1, with its usual datasets at 450 eV. rev-vdW-DF2 made the structures, from the proposals of the learned potential PET-MAD. RPBE, BEEF-vdW and r²SCAN+rVV10 are single points on those, with all lengths scaled to each one's own lattice. The face is an ideal one, in a small cell with no other defect, and energies are electronic unless they say otherwise. The slab is Pt32Si32, 11.3 Å thick with its lowest 20 atoms held, in a cell of 0.79 nm² by 24.9 Å. Its k-mesh is 3×3 for structures and 4×4 shifted for energies, which are extrapolated from a Gaussian smearing of 0.2 eV, and have a dipole correction. The slab's runs have no spin, and each state was tested for a magnet from one start in rev-vdW-DF2. As the clean slab relaxed, an atom moved by 0.34 Å from the ideal cut. Against rev-vdW-DF2's, lengths are +0.7% in RPBE, +0.5% in BEEF-vdW, -0.5% in r²SCAN+rVV10. The guest is counted from solid Nb, and the atom that it replaces from solid Si, which needn't be in equilibrium with this compound.", "search": "One Si atom was replaced in each of 4 of its planes. At each site, PET-MAD relaxed 32 starts up to 1.5 Å off the site, and DFT the lowest one or two that stayed within 2.4 Å of it and left the other atoms on theirs. Any structure in which whole planes of the film had slid was set aside, even if lower, since these values are for the unfaulted film. The guest may be lower between the atoms, on top of the face, or where a neighbour has filled the site, none of which is sought here, and nor is any barrier.", "known_errors": ["Our check against measurements, mostly quoted ones, had only lone atoms in pure metals, with no halogen and only two on a lattice site. It added the interstitials' zero-point energies. For the deepest H's energy against the enthalpy of solution in the bulk, in 14 cases (H), rev-vdW-DF2 was off by a mean 0.11 eV (24% of their mean size), and by 21% in the changes between them, which met our mark. The first figure is 42% in RPBE, 52% in BEEF-vdW and 23% in r²SCAN+rVV10. For the face's state against the deepest, beside the enthalpy of segregation, in 15 cases (C, S, Si and H), rev-vdW-DF2 was off by a mean 0.29 eV (23% of their mean size), and by 56% in the changes between them, which missed our mark. The first figure is 25% in RPBE, 25% in BEEF-vdW and 30% in r²SCAN+rVV10. Those on a lattice site were off by 0.70 eV (50%) and 0.75 eV (79%), against measurements that we had marked beforehand as weak.", "In random samples, the differences between a case's states and tops moved by a mean 0.01 eV (1% of their mean size) and at most 0.10 eV, in 174 cases, with two more k-points each way in rev-vdW-DF2. Lone atoms' formation energies then moved by a mean 0.01 eV (1% of their mean size) and at most 0.14 eV, in 171 cases. The Bader charges' grid wasn't tested.", "Our DFT code, a second code with its own datasets, differed on the energies between states and tops by a mean 0.02 eV (1% of their mean size) and at most 0.14 eV, in 122 cases, and in r²SCAN+rVV10 by a mean 0.02 eV (1% of their mean size) and at most 0.15 eV, in 122 cases. It didn't repeat the formation energies.", "On lattice sites, a larger slab moved those differences in rev-vdW-DF2 by a mean 0.11 eV (13% of their mean size) and at most 0.53 eV, in 18 cases, and the formation energies by a mean 0.09 eV (5% of their mean size) and at most 0.59 eV, in 20 cases.", "Between the atoms, a larger slab moved those differences in rev-vdW-DF2 by a mean 0.08 eV (4% of their mean size) and at most 0.37 eV, in 9 cases, and the formation energies by a mean 0.05 eV (4% of their mean size) and at most 0.20 eV, in 9 cases.", "With three times the starts, on the same potential, 1 of 119 states and 1 of 15 tops were new or over 0.05 eV lower."], "sites": [{"site_under_the_outermost_atoms_Å": 0.0, "the_guest_lies": "in the site", "formation_energy_eV": {"rev-vdW-DF2": 2.14, "RPBE": 2.06, "BEEF-vdW": 2.08, "r²SCAN+rVV10": 2.1, "range": "0.08 eV, 4% of their mean size", "signs": "agree"}, "energy_over_that_at_5.1_Å_eV": {"rev-vdW-DF2": 0.26, "RPBE": 0.26, "BEEF-vdW": 0.21, "r²SCAN+rVV10": 0.17, "range": "0.09 eV, 40% of their mean size", "signs": "agree"}, "in_rev-vdW-DF2": {"move_off_the_site_Å": 0.25, "height_over_the_clean_face's_outermost_atoms_Å": 0.19, "nearest_neighbours_Å": {"Pt": [2.61, 2.62, 2.66, 2.71], "Si": [2.76]}, "bader_charge_e": 1.15, "largest_move_of_a_film_atom_Å": 0.08, "it_and_its_neighbours_Å": "Nb 0.00 0.00 0.19; Pt 2.11 -0.68 -1.18; Pt -1.17 2.01 -1.00; Pt -0.19 -2.39 -0.97; Pt -2.29 -0.57 -1.15; Si 1.13 1.48 -1.85"}}, {"site_under_the_outermost_atoms_Å": 1.9, "the_guest_lies": "in the site", "formation_energy_eV": {"rev-vdW-DF2": 1.8, "RPBE": 1.71, "BEEF-vdW": 1.76, "r²SCAN+rVV10": 1.81, "range": "0.10 eV, 6% of their mean size", "signs": "agree"}, "energy_over_that_at_5.1_Å_eV": {"rev-vdW-DF2": -0.08, "RPBE": -0.09, "BEEF-vdW": -0.11, "r²SCAN+rVV10": -0.12, "range": "0.04 eV, of values near zero", "signs": "agree"}, "in_rev-vdW-DF2": {"move_off_the_site_Å": 0.46, "height_over_the_clean_face's_outermost_atoms_Å": -1.87, "nearest_neighbours_Å": {"Pt": [2.59, 2.62, 2.65, 2.66, 2.74, 2.95], "Si": [2.73, 3.06, 3.13]}, "bader_charge_e": 1.39, "largest_move_of_a_film_atom_Å": 0.89, "it_and_its_neighbours_Å": "Nb 0.00 0.00 -1.87; Pt 0.88 -1.86 -0.30; Pt 2.17 0.96 -0.78; Pt -0.63 -0.58 -4.37; Pt -2.35 0.87 -0.98; Si -1.49 -1.24 0.06; Pt -0.05 2.64 -1.14; Pt 0.70 1.99 -3.93; Si -2.80 -0.11 -3.09; Si 2.87 -1.24 -1.69"}}, {"site_under_the_outermost_atoms_Å": 3.1, "the_guest_lies": "beside or over the vacancy, rather than in it", "formation_energy_eV": {"rev-vdW-DF2": 1.49, "RPBE": 1.33, "BEEF-vdW": 1.26, "r²SCAN+rVV10": 1.46, "range": "0.23 eV, 17% of their mean size", "signs": "agree"}, "energy_over_that_at_5.1_Å_eV": {"rev-vdW-DF2": -0.39, "RPBE": -0.47, "BEEF-vdW": -0.61, "r²SCAN+rVV10": -0.47, "range": "0.22 eV, 45% of their mean size", "signs": "agree"}, "in_rev-vdW-DF2": {"move_off_the_site_Å": 0.87, "height_over_the_clean_face's_outermost_atoms_Å": -2.34, "nearest_neighbours_Å": {"Si": [2.58, 2.77, 2.88, 3.0, 3.11], "Pt": [2.61, 2.65, 2.72, 2.98, 3.06, 3.07, 3.09]}, "bader_charge_e": 1.32, "largest_move_of_a_film_atom_Å": 1.12, "it_and_its_neighbours_Å": "Nb 0.00 0.00 -2.34; Si 0.67 -2.45 -1.86; Pt -0.71 -0.41 0.14; Pt 1.88 1.50 -1.22; Pt -1.93 0.74 -4.10; Si 1.65 -0.78 -0.25; Si -2.72 -0.85 -1.97; Pt 1.28 -1.93 -4.20; Si -0.29 1.91 -0.04; Pt 0.38 2.49 -4.07; Pt 2.56 0.62 -3.90; Pt -2.51 1.44 -1.25; Si -0.89 -1.29 -5.02"}}, {"site_under_the_outermost_atoms_Å": 5.1, "the_guest_lies": "in the site", "formation_energy_eV": {"rev-vdW-DF2": 1.88, "RPBE": 1.79, "BEEF-vdW": 1.87, "r²SCAN+rVV10": 1.93, "range": "0.14 eV, 7% of their mean size", "signs": "agree"}, "in_rev-vdW-DF2": {"move_off_the_site_Å": 0.45, "height_over_the_clean_face's_outermost_atoms_Å": -5.03, "nearest_neighbours_Å": {"Pt": [2.54, 2.56, 2.63, 2.7, 2.71, 2.92], "Si": [2.81, 3.01]}, "bader_charge_e": 1.41, "largest_move_of_a_film_atom_Å": 0.65, "it_and_its_neighbours_Å": "Nb 0.00 0.00 -5.03; Pt 1.97 -0.71 -3.59; Pt 0.36 0.73 -7.47; Pt -1.25 2.04 -3.94; Pt -0.41 -2.43 -3.93; Pt -2.52 -0.49 -4.16; Si 0.98 1.57 -2.92; Pt -1.87 -1.12 -6.98; Si -0.54 2.74 -6.15"}}], "doubts": ["Some of these results are doubtful; see the notes after them."], "notes_on_the_results": {"doubts": ["The state at 0.0 Å is 0.06 eV lower with spin in rev-vdW-DF2, with a moment of 1.0 μB. Every method's energy includes that gain, and the structure wasn't relaxed with it."]}, "run_times": ["rev-vdW-DF2 single points on a crystal at several volumes in VASP, 3 runs (1 to 8 atoms): 382 to 790 s each on 16 vCPUs (AMD EPYC).", "RPBE single points on a crystal at several volumes in VASP, 3 runs (1 to 8 atoms): 23 to 208 s each on 16 vCPUs (AMD EPYC, Intel Xeon).", "BEEF-vdW single points on a crystal at several volumes in VASP, 3 runs (1 to 8 atoms): 380 to 862 s each on 16 vCPUs (AMD EPYC).", "r²SCAN+rVV10 single points on a crystal at several volumes in VASP, 3 runs (1 to 8 atoms): 96 to 845 s each on 16 vCPUs (AMD EPYC).", "a search with the learned potential PET-MAD, 5 runs (64 atoms): 58 to 97 s each on 16 vCPUs (AMD EPYC, Intel Xeon).", "rev-vdW-DF2 relaxation of a slab in VASP, with the learned potential PET-MAD choosing the steps, 9 runs (64 atoms): 728 to 1,850 s each on 16 vCPUs (AMD EPYC).", "rev-vdW-DF2 single point on a slab in VASP, with Bader's charges by critic2, 7 runs (64 atoms): 338 to 835 s each on 16 vCPUs (AMD EPYC, Intel Xeon).", "RPBE, BEEF-vdW and r²SCAN+rVV10 single points on a slab in VASP, 5 runs (64 atoms): 1,931 to 4,230 s each on 16 vCPUs (AMD EPYC, Intel Xeon).", "rev-vdW-DF2 test for spin in VASP, 5 runs (64 atoms): 1,245 to 9,080 s each on 16 vCPUs (AMD EPYC, Intel Xeon)."]}